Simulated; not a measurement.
{"material": "amorphous Si₅₅Ca₃₆Mg₉ oxide", "family": "silicate glasses and oxynitrides", "design": {"base": "Si", "second": "Mg", "second_percent": 9, "third": "Ca", "third_percent": 36, "fourth": null, "fourth_percent": 0, "nitrogen": 0}, "nominal_atomic_percent": {"Ca": 14.12, "Mg": 3.53, "O": 60.78, "Si": 21.57}, "method": "The learned potential PET-MAD-S 1.6 cooled 6 melts of about 100 atoms (starting temperature 3500 to 4100 K) at 76 to 91 K/ps, with its pressure corrected to DFT's, to 45% of their starting temperature, and then to 300 K in a few ps. r²SCAN+rVV10 then relaxed each glass's atoms and volume at 0 K. Springs kept the hot anions from pairing. So fast a quench leaves more disorder than a real glass has, and the composition may really crystallise or unmix. VASP then calculated the cells in r²SCAN+rVV10 at one k-point, without spin. A learned potential proposes how the ions follow a strain or a field, and directions in which it slides are pinned. That can leave one cell's modulus a fifth too high. The moduli are Voigt's averages, an upper bound. Neighbours are counted within 1.32 times the cation's usual distance to its three nearest anions, and their means are over the cations. The mean bond length averages each kind of bond's median. The formation energy is from the elements' crystals and molecules, with no correction. The electrons' responses are plain r²SCAN's. The spectrum is of independent electrons on a finer mesh, with the empty bands raised by HSE06's shift. Tauc's line is fitted where α is 30,000 to 200,000 per cm, and no gap is given where it ends well below the cells' lowest transitions. The index is at 633 nm, from ε∞ in a finite field, with that spectrum's dispersion.", "check_against_measurements": {"summary": "Against measurements on dense films and bulk glasses of oxides and oxynitrides, this method's mean error, and its root-mean-square error in a change, were: density 1% low and 5% (45 cases); Young's modulus 18% low and 21% (29 cases); index 1% high and 3% (34 cases); dielectric constant κ 3% low and 37% (76 cases); Tauc gap 13% low and 23% (31 cases, and 1 with no value). Over amorphous materials of all sorts, they were 1% high and 2% for 50 bond lengths, and 1% high and 13% for 53 coordination numbers. No formation energy or thermal conductivity was compared.", "properties": {"density": {"bar": "met", "least_change_taken_as_resolved": "12%"}, "Young's modulus": {"bar": "missed, with an error in a change of 21% (23% among films), against a bar of 11% and 64% for predicting no change", "least_change_taken_as_resolved": "26%"}, "refractive index": {"bar": "missed, with an error in a change of 4.1% among films, against a bar of 3.5% and 19% for predicting no change", "least_change_taken_as_resolved": "7%"}, "dielectric constant κ": {"bar": "missed, with an error in a change of 37% (45% among films), against a bar of 15% and 90% for predicting no change", "least_change_taken_as_resolved": "57%"}, "Tauc gap": {"bar": "missed, with an error in a change of 23%, against a bar of 9% and 39% for predicting no change", "least_change_taken_as_resolved": "26%"}, "mean bond length": {"bar": "missed, with an error in a change of 2.7% among films, against a bar of 2% and 22% for predicting no change", "least_change_taken_as_resolved": "4%"}, "mean coordination number": {"bar": "missed, with an error in a change of 13% (15% among films), against a bar of 10% and 69% for predicting no change", "least_change_taken_as_resolved": "17%"}}}, "density_g_per_cm3": {"mean": 2.749, "standard_error": 0.012, "cells": 6}, "youngs_modulus_gpa": {"mean": 72.984, "standard_error": 2.272, "cells": 6}, "refractive_index": {"mean": 1.615, "standard_error": 0.004, "cells": 4}, "static_dielectric_constant": {"mean": 7.93, "standard_error": 0.299, "cells": 4}, "tauc_gap_ev": {"mean": 6.266, "standard_error": 0.121, "cells": 4}, "mean_coordination": {"mean": 4.825, "standard_error": 0.017, "cells": 6}, "mean_bond_length_angstrom": {"mean": 2.011, "standard_error": 0.005, "cells": 6}, "formation_energy_ev_per_atom": {"mean": -3.148, "standard_error": 0.006, "cells": 6}, "neighbours": {"Ca": {"O": {"number": 6.143, "median_distance_angstrom": 2.394}}, "Mg": {"O": {"number": 4.571, "median_distance_angstrom": 2.006}}, "O": {"Ca": {"number": 1.421, "median_distance_angstrom": 2.394}, "Mg": {"number": 0.264, "median_distance_angstrom": 2.006}, "Si": {"number": 1.424, "median_distance_angstrom": 1.629}}, "Si": {"O": {"number": 4.008, "median_distance_angstrom": 1.629}}}, "spectrum": {"note": "Near and below the gap it includes the defect states that so fast a quench leaves.", "photon_energy_ev": [5.3, 5.8, 6.3, 6.8, 7.3, 7.8, 8.3, 8.8, 9.3], "epsilon_2": [0.004, 0.01, 0.035, 0.112, 0.247, 0.479, 0.818, 1.254, 1.828]}, "notes_on_the_results": {"remarks": ["HSE06's highest filled and lowest empty levels at Γ, which may be a defect's, lie 5.70, 5.66, 5.69, 4.41 eV apart in the cells. It puts the six levels on each side of the gap 1.19 eV further apart, on average, than r²SCAN does.", "Tauc's line is fitted to the cells' mean r²SCAN spectrum of independent electrons, raised by that much, where α is 30,000 to 200,000 cm⁻¹. α first reaches 10,000 cm⁻¹ at 6.50 eV and 100,000 cm⁻¹ at 7.85 eV.", "The cells' own indices are 1.615, 1.609, 1.609, 1.626, and those cells' mean density is 2.754 g/cm³."]}, "run_times": ["melt and quench on the learned potential PET-MAD-S 1.6, 6 runs (97 to 102 atoms): 3,688 to 5,513 s each on 4 vCPUs (Intel Xeon).", "r²SCAN+rVV10 relaxation in VASP, 6 runs (97 to 102 atoms): 256 to 599 s each on 16 vCPUs (AMD EPYC, Intel Xeon).", "r²SCAN response to a field in VASP, 4 runs (97 to 102 atoms): 799 to 5,297 s each on 16 vCPUs (AMD EPYC, Intel Xeon).", "r²SCAN+rVV10 force constants in VASP, 4 runs (97 to 102 atoms): 527 to 873 s each on 16 vCPUs (AMD EPYC, Intel Xeon).", "r²SCAN+rVV10 elastic constants in VASP, 6 runs (97 to 102 atoms): 700 to 1,202 s each on 16 vCPUs (AMD EPYC, Intel Xeon).", "HSE06 levels in VASP, 4 runs (97 to 102 atoms): 145 to 299 s each on 16 vCPUs (AMD EPYC, Intel Xeon).", "r²SCAN optical spectrum in VASP, 4 runs (97 to 102 atoms): 376 to 685 s each on 16 vCPUs (AMD EPYC, Intel Xeon)."]}